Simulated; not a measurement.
{"formula": "CsCaI3", "space_group": "Pnma", "property": "surface energy and band edges", "of": {"face": "(0 1 0)", "terminations": ["CsI, with I at 2.68 Å beneath it as cut", "I, with Ca at 0.38 Å beneath it as cut"]}, "method": {"name": "r²SCAN+rVV10 on a slab, with HSE06 for the band edges that are marked so", "program": "dft", "known_error": "In our tests on ten faces, ionisation energies were on average 0.4 eV off in HSE06 and 0.8 in r²SCAN, and up to 1.1 and 1.7 too low (MgO), and seven faces' affinities 0.3 and 0.4 eV off on average, and up to 0.9 and 1.2; the surface energy is untested."}, "notes": ["The cut breaks 8.2 Cs–I (3.83 to 4.12 Å) and 2.7 Ca–I (3.10 Å) bonds per nm², for the two new faces together.", "The slab's two sides differ, so its energy and stress are their means, and any pair of numbers is in the order of the terminations.", "The slab is bare and stoichiometric. A learned potential (PET-OMat) chose its cut and starting positions, from which r²SCAN+rVV10 relaxed it, with its middle held. A reconstruction may have been missed.", "The remaining notes are on the crystal's structure and ground state.", "The gap of a halide in r²SCAN+rVV10 is typically 25 to 35% too narrow, by our tests.", "With spin–orbit coupling a gap in r²SCAN+rVV10 is usually too narrow, so it needn't be nearer the real one than the gap without."], "caution": "The crystal's structure or ground state is in some doubt; see the notes after the results.", "values": {"mean_surface_energy_J_per_m2": 0.24, "ionisation_energy_eV": [5.57, 6.44], "electron_affinity_eV": [1.16, 2.02], "ionisation_energy_hse06_eV": [5.93, 6.78], "electron_affinity_hse06_eV": [0.81, 1.67], "mean_tensile_surface_stress_averaged_over_directions_N_per_m": 0.3, "outer_atoms_move_out_from_slab_middle_A": [{"Cs": -0.3, "I": 0.06}, {"I": 0.1}]}, "structure": {"cell": {"a": 8.679, "b": 12.232, "c": 8.396}, "sites": [["Cs", "4c", 0.0621, 0.25, 0.4795], ["Ca", "4a", 0, 0, 0], ["I", "4c", 0.5009, 0.25, 0.5619], ["I", "8d", 0.2012, 0.5307, 0.6986]], "relaxed_in": "r²SCAN+rVV10", "starting_structure": "a calculated one from the Materials Cloud three-dimensional crystals database, as copied in the data set Massive Atomic Diversity", "slab": {"atoms": 40, "thickness_A": 24.5, "surface_cell": {"a": 8.4, "b": 8.68, "gamma": 90.0}}}, "ground_state": {"method": "r²SCAN+rVV10", "program": "dft", "energy_above_hull_meV_per_atom": 15, "magnetic_order": "none"}, "notes_on_the_results": {"notes": ["The values leave out spin–orbit coupling, which takes the crystal's gap from 4.41 to 4.14 eV, and can move both band edges.", "Another cut of this face gives 0.33 J/m².", "The remaining notes are on the crystal's structure and ground state.", "The crystal lies 15 meV per atom above another structure of this formula, one from the Materials Project in space group Pnma too but with its atoms arranged differently.", "The ground state's band edges weren't searched for again with spin–orbit coupling, so its gap with that may be too wide."]}, "run_times": {"this_property": ["The learned potential PET-OMat, first guess at the structure, which DFT may not use (20 atoms): 10 s on 4 vCPUs (Intel Xeon).", "The learned potential PET-OMat, screening and relaxations of candidate slabs, 4 runs (at most 128 atoms): from 33 s (1 face) to 5.5 min (12 faces) on 16 vCPUs (Intel Xeon), summing to 8.3 min.", "r²SCAN+rVV10 single point, 9 runs (cell with vacuum): from 17 s (40 atoms, 9 k-points) to 71 s (60 atoms, 6 k-points) on 16 vCPUs, summing to 7.0 min.", "r²SCAN+rVV10 single point, 7 runs: from 37 s (20 atoms, 18 k-points) to 4.0 min (40 atoms, 2 k-points, cell with vacuum) on 4 vCPUs (Intel Xeon), summing to 13 min.", "r²SCAN+rVV10 relaxation in a fixed cell, 8 runs (4 k-points, cell with vacuum): from 10 s (20 atoms, 5 steps) to 90 s (60 atoms, 5 steps) on 16 vCPUs, summing to 6.5 min.", "r²SCAN+rVV10 single point with band energies, 4 runs (cell with vacuum): from 2.2 min (40 atoms, 9 k-points, bands at 16 k-points) to 5.9 min (60 atoms, 6 k-points, bands at 14 k-points) on 16 vCPUs (Intel Xeon), summing to 16 min.", "r²SCAN+rVV10 single point with band energies (20 atoms, 8 k-points, bands at 1 k-point): 29 s on 4 vCPUs (Intel Xeon).", "HSE06 single point with band energies (20 atoms, 8 k-points, bands at 1 k-point): 30 s on 32 vCPUs (Intel Xeon).", "HSE06 single point, 4 runs (cell with vacuum): from 61 s to 2.6 min (both of those: 20 atoms, 4 k-points) on 16 vCPUs (Intel Xeon), summing to 7.2 min.", "Together these used 13 vCPU-hours.", "These runs were for 4 cuts of its faces together."]}}